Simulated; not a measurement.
{"formula": "Li2Ni5O10", "space_group": "C2/m", "property": "relaxed structure and formation energy", "method": {"name": "r²SCAN+U (U = 2.4 eV on Ni)", "program": "dft", "known_error": "On oxides and halides with a U in our tests, it missed measured formation enthalpies by 0.03 eV per atom and volumes by 1% on average. Its competing phases and elements may have used any of our builds. Put on one zero, their energies agreed within 0.13 meV per atom in nine of ten, but about one magnetic run in fifty ended in another state."}, "notes": ["A learned potential took the relaxation's first steps, and DFT finished it. No distortion of lower symmetry was looked for, except any that an order of spins or orbitals brings, so the crystal may be unstable against one.", "The hull is built from a list of measured and predicted phases of these elements, in the same method. Most of those were relaxed by a learned potential and then loosely by DFT, which in a few left the potential's cell as it was.", "The energies of the metals with a U, and of O₂, F₂ and Cl₂, each have a shift that is fitted to measured formation enthalpies.", "A label such as Ni1 counts that element's sites, in the structure's order.", "The formation energy is relative to bcc Li, Ni's fitted energy and O₂'s fitted energy.", "In our tests on oxides, the gap in r²SCAN with a U missed measured ones by 0.5 eV on average, and was about as often too wide as too narrow.", "r²SCAN+U can choose the wrong magnetic order, or give one to a crystal that really has none."], "caution": "Some of these results are doubtful; see the notes after them.", "structure": {"cell": {"a": 4.94, "b": 13.832, "c": 5.14, "beta": 108.39}, "sites": [["Li", "4g", 0, 0.1136, 0], ["Ni", "2c", 0, 0, 0.5], ["Ni", "4h", 0, 0.1999, 0.5], ["Ni", "4h", 0, 0.4004, 0.5], ["O", "4i", 0.2588, 0, 0.3057], ["O", "8j", 0.2035, 0.1011, 0.7111], ["O", "8j", 0.2371, 0.3012, 0.6943]], "relaxed_in": "r²SCAN+U (U = 2.4 eV on Ni)", "before_relaxation": {"source": "a calculated one from the Alexandria database", "space_group": "C2/m", "cell": {"a": 4.976, "b": 13.964, "c": 5.196, "beta": 108.16}, "sites": [["Li", "4g", 0, 0.1134, 0], ["Ni", "2c", 0, 0, 0.5], ["Ni", "4h", 0, 0.1999, 0.5], ["Ni", "4h", 0, 0.4003, 0.5], ["O", "4i", 0.2589, 0, 0.3052], ["O", "8j", 0.2027, 0.1011, 0.7101], ["O", "8j", 0.2366, 0.3009, 0.694]]}}, "values": {"formation_energy_eV_per_atom": -1.11, "energy_above_hull_meV_per_atom": 53, "band_gap_eV": 0.75, "gap_is_direct": false, "least_direct_gap_eV": 0.94, "density_g_per_cm3": 4.66, "volume_Å3_per_atom": 9.8, "magnetic_order": "ferromagnetic", "kind_of_order_is_decided_in_this_method": false, "net_moment_μB_per_formula_unit": 2.0, "dimensions_of_bonding": 3, "is_polar": false, "nearest_neighbours_Å": {"Ni–O": 1.83, "Li–O": 2.05}, "neighbours": {"Li": "6 O (2 at 2.05, 2 at 2.06 and 2 at 2.30 Å) [LiO₆ octahedron, uneven bonds, angles 75 to 110°]", "Ni1 and Ni2": "6 O at 1.83 to 1.90 Å [NiO₆ octahedron, angles 82 to 98°]", "Ni3": "6 O (2 at 1.87, 2 at 1.89 and 2 at 2.08 Å) [NiO₆ octahedron, uneven bonds, angles 81 to 99°]", "O1": "3 Ni (1 at 1.85 and 2 at 1.89 Å) and 2 Li at 2.30 Å", "O2": "3 Ni (1 at 1.83, 1 at 1.86 and 1 at 2.08 Å) and 1 Li at 2.05 Å", "O3": "3 Ni (2 at 1.87 and 1 at 1.90 Å) and 1 Li at 2.06 Å"}, "shortest_distances_of_other_pairs_Å": {"Ni–Ni": 2.76, "Li–Ni": 2.83, "Li–Li": 3.14}, "lowest_mixture_of_other_formulas": [{"formula": "LiNi2O4", "space_group": "P4_332", "share_of_atoms": 0.824, "formation_energy_eV_per_atom": -1.234, "structure_is_from": "the Materials Project"}, {"formula": "Ni7O8", "space_group": "Fm-3m", "share_of_atoms": 0.126, "formation_energy_eV_per_atom": -1.166, "structure_is_from": "our own calculations"}, {"formula": "O2", "share_of_atoms": 0.05}], "energy_above_that_mixture_meV_per_atom": 53}, "notes_on_the_results": {"notes": ["Through its 6 O, Li shares edges with 1 Li and 6 Ni, and corners with 6 Ni. Through its 6 O, Ni1 shares edges with 4 Li and 6 Ni. Through its 6 O, Ni2 shares edges with 2 Li and 6 Ni, and corners with 2 Li. Through its 6 O, Ni3 shares edges with 2 Li and 6 Ni, and corners with 4 Li.", "Learned potentials relaxed some other structures of this formula and put them higher, and DFT didn't calculate them, so one may still be lower. The nearest is in space group P-1, and is estimated to lie about 20 meV per atom higher.", "The relaxed crystal is itself among the listed phases, one from Alexandria.", "The magnetic order is undecided, since the lowest states are too close to rank with confidence.", "Occupations of the d shells' natural orbitals, out of 1 for each spin, with U = 2.4 eV on Ni: Ni1, majority 1.00 × 2, 0.99, 0.55, 0.53 and minority 0.99 × 3, 0.53 × 2; Ni2, 1.00 × 2, 0.99, 0.54, 0.53 in both spins; Ni3, majority 1.00, 0.99 × 3, 0.59 and minority 1.00, 0.99 × 2, 0.37, 0.25.", "The electrons with a U may settle in several states, and this is the lowest that a search found in this cell.", "The band gap is indirect, from the zone-boundary point k = (0, 1, 0) to a point near k = (0.28, 0.5, 0.23). Both edges of the gap belong to the majority spin. The least direct gap within one spin lies at a point near k = (0.14, 0.4, 0.25). Here k is in the reciprocal axes of the conventional cell."]}, "run_times": {"relaxation_and_ground_state": ["The learned potential PET-OMat, first guess at the structure, which DFT may not use (17 atoms): 9 s on 4 vCPUs (AMD EPYC).", "r²SCAN+U single point, 7 runs (17 atoms): from 9 s to 18 s (both of those: 40 k-points, spin-polarised, light settings) on 4 vCPUs, summing to 98 s.", "r²SCAN+U single point, 18 runs (spin-polarised): from 5 s (17 atoms, 144 k-points, light settings) to 40 s (34 atoms, 72 k-points, light settings) on 16 vCPUs, summing to 6.2 min.", "r²SCAN+U search for the lowest filling of the orbitals, 3 runs (17 atoms, spin-polarised, light settings): from 15 s (20 k-points) to 35 s (15 k-points) on 4 vCPUs (AMD EPYC), summing to 73 s.", "r²SCAN+U relaxation (17 atoms, 135 k-points, spin-polarised, 7 steps): 37 s on 16 vCPUs (Intel Xeon).", "r²SCAN+U single point with band energies, 3 runs (17 atoms, 240 k-points, spin-polarised): from 11 s (bands at 50 k-points) to 49 s (bands at 246 k-points) on 16 vCPUs, summing to 93 s.", "Together these used 2.4 vCPU-hours."]}}